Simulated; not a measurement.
{"formula": "Nb2VC2", "space_group": "C2/m", "property": "surface energy and work function", "of": {"face": "(0 1 0)", "termination": "Nb2VC2, with Nb2VC2 at 2.26 Å beneath it as cut"}, "method": {"name": "r²SCAN on a slab", "program": "dft", "known_error": "In our r²SCAN tests, work functions were 0.2 eV too low on average and up to 0.7 (37 faces of 16 crystals), and five elements' mean surface energies within 21% of measurement; compounds' are untested."}, "notes": ["The surface stress is rough: in our test on one face of a metal, it went from 0.8 to 1.9 N/m with the mesh and the thickness.", "The cut breaks 22.2 Nb–V (2.97 to 3.08 Å), 18.5 Nb–Nb (3.11 to 3.17 Å) and 14.8 Nb–C (2.26 Å) bonds per nm², for the two new faces together.", "The slab is bare and stoichiometric. A learned potential (PET-OMat) chose its cut and starting positions, from which r²SCAN relaxed it. A reconstruction may have been missed, and no other thickness was tried."], "values": {"surface_energy_J_per_m2": 2.13, "work_function_eV": 4.14, "tensile_surface_stress_averaged_over_directions_N_per_m": 2.7, "outer_atoms_move_out_from_slab_middle_A": {"Nb": -0.12, "C": 0.09, "V": -0.13}}, "structure": {"cell": {"a": 9.778, "b": 4.514, "c": 6.032, "beta": 113.43}, "sites": [["Nb", "4i", 0.0163, 0, 0.2618], ["Nb", "4i", 0.3282, 0, 0.9068], ["V", "4i", 0.3512, 0, 0.3999], ["C", "4i", 0.1685, 0, 0.0886], ["C", "4i", 0.4968, 0, 0.7409]], "relaxed_in": "r²SCAN", "starting_structure": "a calculated one from the Alexandria database", "slab": {"atoms": 50, "thickness_A": 11.3, "surface_cell": {"a": 6.03, "b": 9.22, "gamma": 103.4}}}, "ground_state": {"method": "r²SCAN", "program": "dft", "energy_above_hull_meV_per_atom": 39, "magnetic_order": "none"}, "run_times": {"this_property": ["The learned potential PET-OMat, first guess at the structure, which DFT may not use (10 atoms): 9 s on 4 vCPUs (Intel Xeon).", "The learned potential PET-OMat, screening and relaxations of candidate slabs, 3 runs (at most 112 atoms): from 32 s (1 face) to 3.9 min (15 faces) on 16 vCPUs, summing to 5.3 min.", "r²SCAN relaxation in a fixed cell (50 atoms, 24 k-points, cell with vacuum, 5 steps): 39 s on 16 vCPUs (AMD EPYC).", "r²SCAN single point (50 atoms, 54 k-points, cell with vacuum): 3.4 min on 4 vCPUs (Intel Xeon 6975P-C).", "r²SCAN single point, 2 runs (10 atoms): 28 s (1,566 k-points) and 36 s (2,160 k-points) on 16 vCPUs (AMD EPYC).", "r²SCAN relaxation in a fixed cell, 2 runs (30 atoms, 64 k-points, cell with vacuum): 69 s (8 steps) and 82 s (6 steps) on 16 vCPUs (Intel Xeon).", "r²SCAN single point, 3 runs: from 39 s (10 atoms, 12×12×12 k-mesh) to 63 s (30 atoms, 144 k-points, cell with vacuum) on 16 vCPUs (Intel Xeon), summing to 2.5 min.", "Together these used 3.4 vCPU-hours.", "These runs were for 3 cuts of its faces together."]}}